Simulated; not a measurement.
{"material": "amorphous Hf₀.₆La₀.₄O₁.₈ on Si", "family": "amorphous insulators on silicon, germanium and other cubic channels", "design": {"channel": "Si", "host": "Hf", "guest": "La", "share": 0.4, "nitrogen": 0}, "what": "one cell of amorphous Hf₀.₆La₀.₄O₁.₈", "formula": "Hf21La14O63", "method": "Quenched from the melt with the learned potential PET-MAD, which also gave the vibrations, and relaxed with its cell in r²SCAN (our DFT code). The gap with vibrations is from one snapshot, so its difference from the gap at rest is noisy. A gap is at Γ. It passes over one filled level for every 20 anions, and up to as many empty ones that are spread over fewer than ten atoms. The optical permittivity is from r²SCAN in VASP.", "check_against_measurements": {"summary": "This method failed its check, against internal photoemission from one group on 12 channels and photoemission from seven groups on silicon. Between channels, a change in the insulator's conduction edge over the channel's valence edge was 0.68 eV off (root mean square), where 0.5 was allowed and predicting no change gives 0.70. A change of insulator was 0.69 eV off for electrons, against 0.64, and 0.87 for holes, against 0.92. Without silica, both were about twice as far off as predicting no change. Against internal photoemission, the conduction edges of insulators other than silica lay 0.5 eV too low on silicon, on average, and 0.5 eV too high on germanium. Barriers for holes were 0.7 eV too high on average, and Al₂O₃'s and HfO₂'s on silicon 0.9 to 2.3 eV too high. Nine of the alloy channels weren't compared, SiGe among them. The channel's gap, which the barrier for electrons subtracts, is unchecked, as are the density, the permittivity and the bonds.", "properties": {}}, "caveats": ["By our own rule, a cell is partly crystallised if its cations' strongest Bragg peak is over half a perfect crystal's. Glassy ones have 0.15 to 0.4 of it, and some lie between.", "The hybrid's gaps of these glasses can miss those of real films by about 2 eV either way. Silica's is 9.9 eV against a measured 8.9 (Afanas'ev and Stesmans, 2000)."], "quench_ps": 14.1, "partly_crystallised": false, "density_g_cm3": 7.778, "optical_permittivity_zz": 4.117, "gap_ev": {"r2scan": 4.358, "hse06": 5.463, "dielectric_dependent_pbe0": 6.146, "dielectric_dependent_pbe0_with_vibrations": 5.526}, "cations": {"Hf": {"anions_around": 6.0, "median_bond_angstrom": 2.089}, "La": {"anions_around": 7.357, "median_bond_angstrom": 2.526}}, "largest_force_left_ev_angstrom": 0.06, "structure_from_learned_potential": {"lattice_angstrom": [[11.232, 0.0, 0.0], [0.0, 11.232, 0.0], [0.0, 0.0, 11.232]], "sites_fractional": [["O", 0.7714, 0.3528, 0.5854], ["Hf", 0.2019, 0.0901, 0.3821], ["Hf", 0.6016, 0.2155, 0.0806], ["O", 0.8416, 0.0364, 0.8465], ["Hf", 0.6621, 0.6762, 0.3458], ["Hf", 0.8426, 0.603, 0.5772], ["O", 0.6243, 0.0568, 0.9954], ["O", 0.4525, 0.6055, 0.7182], ["La", 0.3503, 0.3474, 0.4291], ["O", 0.2317, 0.9862, 0.985], ["O", 0.0933, 0.0444, 0.7576], ["O", 0.4204, 0.947, 0.1869], ["O", 0.2501, 0.9163, 0.3948], ["O", 0.829, 0.7708, 0.6483], ["La", 0.5699, 0.4237, 0.7809], ["La", 0.9561, 0.9607, 0.6009], ["O", 0.4278, 0.181, 0.0134], ["O", 0.7393, 0.4968, 0.1883], ["O", 0.5039, 0.9456, 0.5777], ["Hf", 0.8214, 0.4053, 0.0601], ["O", 0.7363, 0.8566, 0.0233], ["Hf", 0.6546, 0.8478, 0.6017], ["O", 0.0971, 0.104, 0.5263], ["O", 0.7911, 0.5479, 0.7492], ["O", 0.9131, 0.1748, 0.6673], ["O", 0.5282, 0.5567, 0.3566], ["O", 0.5621, 0.7391, 0.2018], ["O", 0.9911, 0.658, 0.4848], ["O", 0.2793, 0.7443, 0.8321], ["Hf", 0.9441, 0.4755, 0.8112], ["O", 0.079, 0.5873, 0.8122], ["Hf", 0.8064, 0.9122, 0.2955], ["O", 0.6717, 0.0008, 0.2153], ["Hf", 0.1785, 0.3912, 0.1747], ["O", 0.4737, 0.8769, 0.9482], ["O", 0.6693, 0.8536, 0.4087], ["O", 0.1896, 0.4401, 0.9997], ["La", 0.7726, 0.7236, 0.8722], ["Hf", 0.313, 0.0871, 0.1211], ["O", 0.976, 0.3845, 0.1543], ["O", 0.6399, 0.669, 0.539], ["La", 0.1554, 0.6226, 0.6183], ["Hf", 0.0787, 0.9332, 0.0778], ["O", 0.1647, 0.8397, 0.638], ["La", 0.9623, 0.1813, 0.223], ["La", 0.9964, 0.3032, 0.5203], ["O", 0.5989, 0.8082, 0.7675], ["Hf", 0.8051, 0.0268, 0.0141], ["O", 0.9792, 0.4835, 0.6306], ["O", 0.911, 0.0014, 0.3983], ["La", 0.5027, 0.0496, 0.8136], ["La", 0.3173, 0.754, 0.269], ["O", 0.7882, 0.2043, 0.092], ["O", 0.8986, 0.3227, 0.8926], ["O", 0.3292, 0.0985, 0.5199], ["O", 0.1365, 0.2651, 0.8136], ["La", 0.9511, 0.5836, 0.2808], ["Hf", 0.9804, 0.165, 0.8426], ["O", 0.5702, 0.2451, 0.2471], ["La", 0.6789, 0.3663, 0.3947], ["O", 0.5978, 0.6164, 0.9297], ["O", 0.3774, 0.6627, 0.0395], ["La", 0.527, 0.0564, 0.3737], ["O", 0.364, 0.2184, 0.7771], ["Hf", 0.7306, 0.1864, 0.6333], ["O", 0.82, 0.7385, 0.2666], ["Hf", 0.2267, 0.1647, 0.6745], ["Hf", 0.5691, 0.8865, 0.0968], ["O", 0.9919, 0.0966, 0.0085], ["Hf", 0.4578, 0.7133, 0.87], ["Hf", 0.1894, 0.8977, 0.8196], ["Hf", 0.3261, 0.9063, 0.5597], ["O", 0.6246, 0.2149, 0.7675], ["O", 0.6434, 0.3684, 0.0025], ["O", 0.3452, 0.4167, 0.2244], ["O", 0.052, 0.8374, 0.9254], ["Hf", 0.2897, 0.3041, 0.9248], ["O", 0.2079, 0.3105, 0.5765], ["O", 0.6252, 0.1827, 0.4885], ["La", 0.5077, 0.5178, 0.1085], ["O", 0.3193, 0.9895, 0.7295], ["O", 0.3856, 0.753, 0.4885], ["O", 0.2138, 0.233, 0.0773], ["O", 0.7464, 0.0003, 0.6133], ["Hf", 0.465, 0.5904, 0.5399], ["O", 0.2971, 0.5347, 0.4936], ["O", 0.8828, 0.5502, 0.9707], ["O", 0.9116, 0.9541, 0.153], ["O", 0.3482, 0.15, 0.2916], ["O", 0.1372, 0.2729, 0.3271], ["O", 0.1486, 0.0443, 0.2107], ["O", 0.1446, 0.5637, 0.2158], ["La", 0.1691, 0.6425, 0.9942], ["O", 0.4192, 0.4233, 0.9212], ["O", 0.1514, 0.795, 0.1584], ["O", 0.869, 0.2858, 0.3637], ["O", 0.7873, 0.5527, 0.4148], ["O", 0.5101, 0.4178, 0.5614]]}, "structure_after_r2scan": {"lattice_angstrom": [[11.28, 0.16, -0.019], [0.16, 11.668, -0.035], [-0.019, -0.035, 10.872]], "sites_fractional": [["O", 0.7421, 0.3524, 0.6124], ["Hf", 0.2196, 0.111, 0.3915], ["Hf", 0.5996, 0.2226, 0.0721], ["O", 0.8503, 0.0459, 0.8437], ["Hf", 0.654, 0.6844, 0.3515], ["Hf", 0.8594, 0.5961, 0.5903], ["O", 0.6299, 0.0584, 0.9932], ["O", 0.4581, 0.5997, 0.7216], ["La", 0.3577, 0.3601, 0.3967], ["O", 0.2363, 0.9896, 0.993], ["O", 0.0977, 0.0478, 0.7687], ["O", 0.4313, 0.9688, 0.1801], ["O", 0.2846, 0.9342, 0.3841], ["O", 0.8302, 0.7613, 0.6481], ["La", 0.5967, 0.4248, 0.7635], ["La", 0.9506, 0.9649, 0.6147], ["O", 0.4327, 0.1798, 0.0075], ["O", 0.7408, 0.4841, 0.1936], ["O", 0.4951, 0.9132, 0.5827], ["Hf", 0.8182, 0.3931, 0.0547], ["O", 0.7482, 0.8647, 0.0238], ["Hf", 0.6583, 0.8378, 0.6134], ["O", 0.0969, 0.0887, 0.5228], ["O", 0.8077, 0.5413, 0.7607], ["O", 0.9087, 0.1719, 0.662], ["O", 0.506, 0.5838, 0.339], ["O", 0.5652, 0.7675, 0.2065], ["O", 0.9967, 0.6373, 0.4816], ["O", 0.2853, 0.7492, 0.8283], ["Hf", 0.9859, 0.4718, 0.8354], ["O", 0.0601, 0.6239, 0.8138], ["Hf", 0.8056, 0.9043, 0.2967], ["O", 0.6771, 0.0052, 0.2244], ["Hf", 0.1522, 0.384, 0.1545], ["O", 0.4785, 0.8746, 0.9452], ["O", 0.6737, 0.8542, 0.4163], ["O", 0.1448, 0.4372, 0.954], ["La", 0.7793, 0.7024, 0.8904], ["Hf", 0.3172, 0.0989, 0.1176], ["O", 0.9662, 0.3616, 0.1541], ["O", 0.607, 0.6828, 0.5344], ["La", 0.1585, 0.6402, 0.6168], ["Hf", 0.0894, 0.9382, 0.0938], ["O", 0.1526, 0.8506, 0.6413], ["La", 0.9548, 0.1739, 0.243], ["La", 0.0169, 0.3032, 0.538], ["O", 0.6104, 0.7869, 0.7795], ["Hf", 0.8122, 0.0291, 0.0158], ["O", 0.9964, 0.4745, 0.6456], ["O", 0.8953, 0.9917, 0.4127], ["La", 0.506, 0.0483, 0.8072], ["La", 0.3471, 0.7725, 0.2597], ["O", 0.783, 0.2011, 0.0989], ["O", 0.9018, 0.323, 0.8917], ["O", 0.3443, 0.0796, 0.5318], ["O", 0.1249, 0.2709, 0.7745], ["La", 0.9314, 0.5679, 0.2753], ["Hf", 0.9816, 0.1683, 0.8453], ["O", 0.557, 0.301, 0.2247], ["La", 0.6823, 0.3706, 0.397], ["O", 0.6006, 0.609, 0.9403], ["O", 0.3789, 0.6635, 0.0447], ["La", 0.5261, 0.04, 0.3924], ["O", 0.3573, 0.211, 0.774], ["Hf", 0.7272, 0.1825, 0.6317], ["O", 0.8143, 0.7326, 0.2682], ["Hf", 0.2303, 0.1451, 0.6723], ["Hf", 0.5783, 0.9026, 0.0913], ["O", 0.9928, 0.1013, 0.0167], ["Hf", 0.4648, 0.7099, 0.8736], ["Hf", 0.1921, 0.8987, 0.8283], ["Hf", 0.3181, 0.898, 0.561], ["O", 0.6146, 0.2116, 0.7644], ["O", 0.6456, 0.3631, 0.9856], ["O", 0.3189, 0.4263, 0.1989], ["O", 0.0594, 0.8458, 0.9383], ["Hf", 0.2847, 0.314, 0.9042], ["O", 0.2284, 0.2619, 0.5284], ["O", 0.6329, 0.1807, 0.4736], ["La", 0.5029, 0.5038, 0.1068], ["O", 0.318, 0.9868, 0.7356], ["O", 0.3416, 0.7364, 0.4968], ["O", 0.215, 0.2411, 0.0551], ["O", 0.7197, 0.9993, 0.6336], ["Hf", 0.4511, 0.5905, 0.5379], ["O", 0.2878, 0.518, 0.5116], ["O", 0.8928, 0.5377, 0.9893], ["O", 0.9197, 0.9571, 0.1617], ["O", 0.3628, 0.162, 0.2922], ["O", 0.1352, 0.2777, 0.3103], ["O", 0.1559, 0.058, 0.2188], ["O", 0.1099, 0.5515, 0.1829], ["La", 0.1717, 0.6493, 0.9996], ["O", 0.4095, 0.4222, 0.9175], ["O", 0.1661, 0.7996, 0.165], ["O", 0.8767, 0.2943, 0.3883], ["O", 0.7732, 0.5582, 0.4352], ["O", 0.5159, 0.4281, 0.5379]]}, "run_times": ["r²SCAN and HSE06 on the channel's crystal in our DFT code (8 atoms): 26 s on 16 vCPUs (Intel Xeon).", "melt, quench and vibrations of the glass with PET-MAD, 6 runs (98 atoms): 1,473 to 1,861 s each on 4 vCPUs (AMD EPYC).", "r²SCAN relaxation of the glass in our DFT code, 6 runs (98 atoms): 194 to 507 s each on 16 vCPUs (AMD EPYC, Intel Xeon).", "levels of the glass in our DFT code, once with HSE06 and twice with dielectric-dependent PBE0, 6 runs (98 atoms): 481 to 1,260 s each on 16 vCPUs (AMD EPYC, Intel Xeon).", "melt and quench of the insulator on the channel with PET-MAD, 10 runs (216 atoms): 485 to 1,063 s each on 16 vCPUs (AMD EPYC, Intel Xeon).", "r²SCAN relaxation of the stack in our DFT code, 10 runs (216 atoms): 216 to 613 s each on 16 vCPUs (Intel Xeon)."]}